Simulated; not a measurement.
{"formula": "Sr2CuO2Br2", "space_group": "I4/mmm", "property": "relaxed structure and ground state", "method": {"name": "RPBE", "program": "dft", "in_general": "The crystal is relaxed with density functional theory in a plane-wave PAW code, using RPBE, a GGA functional, with spin. DFT starts from a learned potential's guess (PET-MAD or PET-OMat) where that lies near the starting structure, and from the starting structure too where the guess goes far. A few collinear magnetic orders are tried wherever a moment survives, and the relaxation keeps the starting symmetry unless such an order lowers it. All this is at 0 K, for perfectly ordered crystals, without zero-point energy, spin–orbit coupling, a Hubbard U or long-range dispersion forces."}, "values": {"volume_Å3_per_atom": 25.75, "density_g_per_cm3": 3.97, "formation_energy_eV_per_atom": -1.823, "band_gap_eV": 0.0, "magnetic_order": "none"}, "structure": {"cell": {"a": 4.041, "c": 22.073}, "sites": [["Sr", "4e", 0, 0, 0.4221], ["Cu", "2a", 0, 0, 0], ["O", "4c", 0, 0.5, 0], ["Br", "4e", 0, 0, 0.1467]], "relaxed_in": "RPBE", "starting_structure": "a calculated one from the Materials Project", "before_relaxation": {"space_group": "I4/mmm", "cell": {"a": 3.994, "c": 18.932}, "sites": [["Sr", "4e", 0, 0, 0.4101], ["Cu", "2a", 0, 0, 0], ["O", "4c", 0, 0.5, 0], ["Br", "4e", 0, 0, 0.1679]]}}, "notes_on_the_results": {"notes": ["Relaxed Sr₂CuO₂Br₂: space group I4/mmm, 7 atoms in the primitive cell, 25.75 Å³ per atom, 3.97 g/cm³", "Neighbours: Sr has 4 O at 2.65 Å and 4 Br at 3.24 Å [SrO₄Br₄ square antiprism]. Cu has 4 O at 2.02 Å and 2 Br at 3.24 Å [CuO₄Br₂ octahedron, uneven bonds]. O has 2 Cu at 2.02 Å (180° apart) and 4 Sr at 2.65 Å. Br has 4 Sr at 3.24 Å and 1 Cu at 3.24 Å. The shortest Sr–Cu distance is 3.34 Å and Sr–Sr 3.44 Å.", "The strongest bonds, judged by their lengths, form layers, and the shortest contact between those is Br–Br at 5.38 Å.", "DFT ends in this structure from a learned potential's guess, which lay near the starting structure.", "Formation energy: −1.823 eV per atom, from fcc Sr (space group Fm-3m, ferromagnetic in RPBE, unlike the real metal), fcc Cu (space group Fm-3m), O₂ molecules and solid Br₂ (space group Cmce).", "Magnetism: no moments. Weak ones appear on a coarse mesh of k-points, but not on the finest.", "Band gap (RPBE): none, so it is a metal. The density of states at the Fermi level, averaged over about 0.1 eV, is 0.12 per eV per atom."]}, "run_times": {"this_calculation": ["RPBE single point, 9 runs: from 2 s (7 atoms, 100 k-points, light settings) to 20 s (7 atoms, 200 k-points, spin-polarised, light settings) on 4 vCPUs (AMD EPYC), summing to 68 s.", "RPBE single point, 2 runs (spin-polarised, light settings): 11 s (14 atoms, 100 k-points) and 11 s (7 atoms, 200 k-points) on 16 vCPUs.", "RPBE relaxation, 6 runs (spin-polarised): from 32 s (7 atoms, 576 k-points, 5 steps) to 2.0 min (14 atoms, 288 k-points, 2 steps) on 16 vCPUs, summing to 7.6 min.", "RPBE relaxation (7 atoms, 243 k-points, spin-polarised, 8 steps): 57 s on 4 vCPUs (AMD EPYC).", "RPBE single point with band energies (7 atoms, 256 k-points, bands at 119 k-points): 8 s on 4 vCPUs (AMD EPYC).", "Together these used 2.3 vCPU-hours."]}}